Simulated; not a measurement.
{"formula": "Ti3FeRh2", "space_group": "Cmmm", "property": "orbital make-up of the electronic states", "method": {"name": "r²SCAN, with Löwdin's projections of the states", "program": "our DFT code", "known_error": "In our tests on 61 crystals, our DFT code and VASP agreed within 0.05 eV on a centre and 1 point on a share nine times in ten, but another choice of orbitals often changes a share by 10 to 60% of itself, and typically moves a centre by 0.1 eV, or by 0.3 for an early metal's d and 0.7 for a metal's p."}, "notes": ["Our DFT code projects the states on free atoms' orbitals, made orthogonal by Löwdin's method, and our own script averages over energy, so counts and shares are approximate.", "A shell's centre is the mean energy of the middle 80% of its filled states, over all its element's atoms, and its marks are the means around their 10% and 90% points. Its count includes its share of the bonds, so a formally empty shell has one too.", "Energies are from the Fermi level, and states are counted down to −12 eV, or −17 for Ti 3d. A shell may have gaps between its marks, so its centre is a mean and needn't be a level. Weight in a distant band can pull a mark far out, and the centre too.", "Densities of states are of both spins, and are converged to about 5%, except beside narrow peaks and in dips. Those at the Fermi level are averaged over about 0.1 eV, so beside a steep edge they take in its tail.", "The rest of the states lies in shells that aren't named, such as most elements' outer s, or in no orbital, as between the atoms. Most metals' empty p shells aren't projected on, so their neighbours' counts and shares take in part of that weight.", "The remaining notes are on the crystal's structure and ground state.", "r²SCAN puts the magnetic metals Cr, Fe and Co too low in energy beside many of their compounds, so one that has been made can seem unstable, most of all where that element is among its competing phases.", "r²SCAN can give a metal moments that are too large, or that the real one lacks, and can choose the wrong order."], "structure": {"cell": {"a": 4.333, "b": 12.981, "c": 3.054}, "sites": [["Ti", "2a", 0, 0, 0], ["Ti", "4i", 0, 0.3408, 0], ["Fe", "2c", 0.5, 0, 0.5], ["Rh", "4j", 0, 0.1687, 0.5]], "relaxed_in": "r²SCAN", "starting_structure": "a calculated one, made by putting other elements into a structure from the Materials Project or the Crystallography Open Database and relaxing it with the learned potential PET-OMat"}, "values": {"filled_shells": {"Ti 3d": {"electrons_per_atom": 2.8, "centre_eV": -2.58, "lower_mark_eV": -4.8, "upper_mark_eV": -0.5}, "Fe 3d": {"electrons_per_atom": 6.9, "centre_eV": -2.18, "lower_mark_eV": -3.8, "upper_mark_eV": -0.8}, "Rh 4d": {"electrons_per_atom": 8.3, "centre_eV": -3.7, "lower_mark_eV": -5.0, "upper_mark_eV": -2.1}}, "states_at_the_fermi_level_per_eV_per_atom": 0.73, "mean_states_per_eV_per_atom_in_ranges_from_the_fermi_level": {"−1.5 to 0 eV": 0.67, "−0.3 to 0 eV": 0.64, "0 to 0.3 eV": 0.98, "0 to 1.5 eV": 1.5}, "shares_at_the_fermi_level_percent": {"Ti 3d": 57, "Rh 4d": 19, "Fe 3d": 11, "the rest": 13}, "states_at_the_fermi_level_per_eV_per_atom_of_its_element": {"Ti 3d": 0.83, "Fe 3d": 0.47, "Rh 4d": 0.42}}, "ground_state": {"method": "r²SCAN", "program": "our DFT code", "energy_above_hull_meV_per_atom": 17, "magnetic_order": "ferromagnetic"}, "notes_on_the_results": {"notes": ["Within 1.5 eV of the Fermi level the density of states, per eV and atom and averaged over about 0.1 eV, is highest (1.95) at +1.05 eV. Within 1.5 eV of the Fermi level it is lowest (0.43) at −0.55 eV."]}, "run_times": {"this_property": ["Our DFT code, r²SCAN single point with density of states (6 atoms, 972 k-points, 5,376-point k-mesh for the density of states, spin-polarised): 52 s on 16 vCPUs (AMD EPYC)."]}}